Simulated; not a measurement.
{"formula": "C6H12PN3S", "space_group": "R3m", "property": "band gap", "method": {"name": "HSE06, without phonons or spin–orbit coupling, but for the values that name the coupling", "program": "dft", "known_error": "In our tests on crystals of molecules or rare-gas atoms, HSE06's gap was 2 to 4.6 eV narrower than our G₀W₀'s and 3.8 narrower than one measured band gap, though 0.3 above one edge of absorption."}, "notes": ["Coordinates of k are in the reciprocal axes of the conventional cell."], "values": {"band_gap_eV": 5.52, "gap_type": "indirect", "valence_top_at": "zone-boundary point k = (0, 1, 0.5)", "conduction_bottom_at": "zone-boundary point k = (0.5, 0.5, 0)", "least_direct_gap_eV": 5.73, "least_direct_gap_at": "zone-boundary point k = (0.5, 0.5, 0)", "band_gap_with_spin_orbit_eV": 5.51}, "structure": {"cell": {"a": 9.197, "c": 8.194}, "sites": [["C", "9b", 0.0865, 0.9135, 0], ["C", "9b", 0.2315, 0.7685, 0.4353], ["H", "9b", 0.0876, 0.9124, 0.1336], ["H", "9b", 0.1511, 0.8489, 0.9549], ["H", "18c", 0.0997, 0.3925, 0.3987], ["P", "3a", 0, 0, 0.6642], ["N", "9b", 0.2441, 0.7559, 0.6131], ["S", "3a", 0, 0, 0.4254]], "relaxed_in": "r²SCAN+rVV10", "starting_structure": "a measured one from the Crystallography Open Database"}, "ground_state": {"method": "r²SCAN+rVV10", "program": "dft", "energy_above_hull_meV_per_atom": 201, "band_gap_eV": 4.54, "magnetic_order": "none"}, "notes_on_the_results": {"notes": ["The gap with spin–orbit coupling is HSE06's, less the 0.01 eV that the coupling takes from the gap in r²SCAN on this structure."]}, "run_times": {"this_property": ["HSE06 single point with band energies (23 atoms, 28 k-points, bands at 4 k-points): 20 s on 16 vCPUs (Intel Xeon).", "r²SCAN single point, 2 runs (23 atoms): 9 s (54 k-points) and 14 s (176 k-points) on 4 vCPUs (AMD EPYC).", "r²SCAN single point with band energies (23 atoms, 54 k-points, bands at 57 k-points): 9 s on 16 vCPUs (AMD EPYC).", "r²SCAN single point with band energies (23 atoms, 54 k-points, bands at 38 k-points): 15 s on 4 vCPUs (AMD EPYC).", "r²SCAN+SOC single point with band energies (23 atoms, 54 k-points, with a search for the band edges over many further k-points): 16 s on 16 vCPUs (AMD EPYC).", "Together these used 15 vCPU-minutes.", "Of these, the runs added for a study of the band edges with spin–orbit coupling (methods run: r²SCAN, r²SCAN+SOC) used 9.2 vCPU-minutes.", "A calculation may also rest on runs that weren't added for it."]}}